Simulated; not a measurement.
{"formula": "Be", "space_group": "P6_3/mmc", "property": "relaxed structure and ground state", "method": {"name": "vdW-DF3-opt2", "program": "VASP 6.6.1", "in_general": "The crystal is relaxed with density functional theory in VASP, a plane-wave PAW code, using vdW-DF3-opt2, a nonlocal van der Waals functional, with spin. DFT starts from a learned potential's guess (PET-MAD or PET-OMat) where that lies near the starting structure, and from the starting structure too where the guess goes far. A few collinear magnetic orders are tried wherever a moment survives, and the relaxation keeps the starting symmetry unless such an order lowers it. All this is at 0 K, for perfectly ordered crystals, without zero-point energy, spin–orbit coupling or a Hubbard U. VASP gives the energies, forces and stresses, and our own optimiser moves the atoms and the cell, with the stress corrected for the finite cutoff."}, "values": {"volume_Å3_per_atom": 7.83, "density_g_per_cm3": 1.91, "formation_energy_eV_per_atom": 0.0, "band_gap_eV": 0.0, "magnetic_order": "none"}, "structure": {"cell": {"a": 2.257, "c": 3.546}, "sites": [["Be", "2c", "1/3", "2/3", 0.25]], "relaxed_in": "vdW-DF3-opt2", "starting_structure": "a measured one from the Crystallography Open Database", "before_relaxation": {"space_group": "P6_3/mmc", "cell": {"a": 2.285, "c": 3.584}, "sites": [["Be", "2c", "1/3", "2/3", 0.25]]}}, "measured": ["Measured at an unlisted temperature: a = 2.285 Å and c = 3.584 Å (Acta Crystallographica, Section B 40, 169, 1984; COD 9017314). The relaxed volume is 3.5% smaller."], "notes_on_the_results": {"notes": ["Relaxed Be: space group P6_3/mmc, 2 atoms in the primitive cell, 7.83 Å³ per atom, 1.91 g/cm³", "Neighbours: Be has 12 Be (6 at 2.20 and 6 at 2.26 Å) [anticuboctahedron].", "Formation energy: 0.000 eV per atom, from hcp Be (space group P6_3/mmc).", "Magnetism: no moments survive from a start with parallel spins.", "Band gap (vdW-DF3-opt2): none, so it is a metal. Its electrons could fill whole bands, but these overlap the next by at least 1.89 eV. The density of states at the Fermi level, averaged over about 0.1 eV, is 0.06 per eV per atom."]}, "run_times": {"this_calculation": ["VASP, vdW-DF3-opt2 single point (2 atoms, 320 k-points, spin-polarised, light settings): 6 s on 16 vCPUs (AMD EPYC).", "The learned potential PET-OMat, finite-difference Hessian to precondition DFT's relaxation, 2 runs (2 atoms): 8 s each on 4 vCPUs (Intel Xeon).", "VASP, vdW-DF3-opt2 relaxation, 2 runs (2 atoms, 3 steps): 15 s (3,564 k-points) and 29 s (8,640 k-points) on 16 vCPUs.", "VASP, vdW-DF3-opt2 single point with band energies (2 atoms, 3,179 k-points, bands at 472 k-points): 19 s on 16 vCPUs (AMD EPYC).", "Together these used 19 vCPU-minutes."]}}